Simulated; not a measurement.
{"formula": "Ba2SnGe2", "space_group": "Cmmm", "property": "band gap", "method": {"name": "HSE06, without phonons or spin–orbit coupling", "program": "dft", "known_error": "In our tests HSE06 closed several narrow gaps, of up to 0.3 eV, and an optical one of 0.75 eV. A zero can also be false where the real crystal has a lower symmetry."}, "structure": {"cell": {"a": 4.146, "b": 15.271, "c": 4.989}, "sites": [["Ba", "4i", 0, 0.1255, 0], ["Sn", "2c", 0.5, 0, 0.5], ["Ge", "4j", 0, 0.2981, 0.5]], "relaxed_in": "r²SCAN", "starting_structure": "a calculated one from the Alexandria database"}, "values": {"band_gap_eV": 0.0, "band_gap_with_spin_orbit_eV": null}, "ground_state": {"method": "r²SCAN", "program": "dft", "energy_above_hull_meV_per_atom": 69, "band_gap_eV": 0.0, "band_gap_with_spin_orbit_eV": 0.0, "magnetic_order": "none"}, "notes_on_the_results": {"notes": ["HSE06 with spin–orbit coupling wasn't run, since so plain a metal would have no gap with it either."]}, "run_times": {"this_property": ["HSE06 single point with band energies (5 atoms, 144 k-points, bands at 10 k-points): 14 s on 16 vCPUs (AMD EPYC)."]}}